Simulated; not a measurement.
{"formula": "Ag3VF8", "space_group": "C222", "property": "magnetic ground state among collinear orders", "method": {"name": "r²SCAN", "program": "dft", "known_error": "On insulators without a U in our tests, it told rightly whether a magnet has a net moment or is an antiferromagnet in 124 of 135, missed measured ordered moments by 0.4 μB on average, and gave an order to 9 of 22 that really have none. Its competing phases and elements may have used any of our builds. Put on one zero, their energies agreed within 0.13 meV per atom in nine of ten, but about one magnetic run in fifty ended in another state."}, "notes": ["The moments are spins alone, and a site's is that within a sphere whose radius is about 0.4 of its atom's shortest bond.", "A label such as Ag1 counts that element's sites, in the structure's order."], "caution": "Some of these results are doubtful; see the notes after them.", "structure": {"cell": {"a": 5.492, "b": 10.96, "c": 7.077}, "sites": [["Ag", "2a", 0, 0, 0], ["Ag", "4k", 0.25, 0.25, 0.7611], ["V", "2d", 0, 0, 0.5], ["F", "4g", 0, 0.1918, 0], ["F", "4h", 0, 0.1671, 0.5], ["F", "8l", 0.2275, 0.012, 0.682]], "relaxed_in": "r²SCAN", "starting_structure": "a calculated one from the Alexandria database"}, "values": {"magnetic_order": "ferrimagnetic", "kind_of_order_is_decided_in_this_method": false, "net_moment_μB_per_formula_unit": 0.0, "site_moments_μB": {"Ag1": -0.12, "Ag2": -0.04, "V": 0.27, "F1": -0.04}, "list_of_orders": [{"order": "spins opposed in all of the V–V pairs at 5.49 Å, half at 6.12 Å and none at 7.09 Å", "energy_meV_per_magnetic_atom": -0.2}, {"order": "spins opposed in none of the V–V pairs at 5.49 Å, all at 6.12 Å and none at 7.09 Å", "energy_meV_per_magnetic_atom": -0.1}, {"order": "parallel spins on V", "energy_meV_per_magnetic_atom": 0}, {"order": "spins opposed in none of the V–V pairs at 5.49 Å, all at 6.12 Å and all at 7.09 Å", "energy_meV_per_magnetic_atom": 2.9}]}, "ground_state": {"method": "r²SCAN", "program": "dft", "energy_above_hull_meV_per_atom": 83}, "notes_on_the_results": {"notes": ["By their coarse meshes of k-points, the list's energies can be several meV off.", "In a separate calculation of its elastic constants at 0 K, a strain lowered the structure's energy, so it came out mechanically unstable. These values are for it undistorted.", "The magnetic order is undecided, since the lowest states are too close to rank with confidence. The values are for one of them. The sites' moments are cancelled by an opposed spin that is spread over the other atoms and between them.", "No state is clearly lower than this one, of those found from seven collinear starts. The list's distances and energies, per V, are from rougher runs with fewer k-points, on the structure relaxed from parallel spins. With the two compared states relaxed and with the full k-points, the best other state lies 0.2 meV per V lower. That is so slight that the state that parallel spins led to is shown by convention. The gap depends on the order: in r²SCAN and on the same k-points, another state, with opposed spins and no net moment, has a gap that is 0.06 eV wider. The list leaves out further states, from +3.1 up.", "In r²SCAN, a gap as narrow as this crystal's is often half the real one, or less."]}}